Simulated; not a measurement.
{"formula": "Sr8Ca", "space_group": "I4/mmm", "property": "Bader charges", "method": {"name": "r²SCAN, with Bader's analysis of the density", "program": "our DFT code", "known_error": "In our tests on over 100 crystals, our DFT code's and VASP's mean charges of an element differed by 0.01 e in the median, and by about 0.3 e at most, in perchlorates, where our DFT code's match a calculation with all the electrons."}, "notes": ["A Bader charge is not an oxidation state: in a salt it's usually smaller, and in an alloy it also counts how the atoms share the space.", "Our own script averages the atoms' charges, and gives any maximum of the density on a bond between two like atoms of a non-metal or metalloid to those atoms.", "Electrons between the atoms, as in an electride, count as an atom's unless the density has a maximum there."], "caution": "The crystal's structure or ground state is in some doubt; see the notes after the results.", "values": {"mean_charges_e": {"Sr": 0.16, "Ca": -1.26}, "mean_basin_volumes_Å3": {"Sr": 52.5, "Ca": 78.9}}, "structure": {"cell": {"a": 12.89, "c": 6.002}, "sites": [["Sr", "8h", 0.3361, 0.3361, 0], ["Sr", "8i", 0.3306, 0, 0], ["Ca", "2a", 0, 0, 0]], "relaxed_in": "r²SCAN", "starting_structure": "a calculated one from the Alexandria database"}, "ground_state": {"method": "r²SCAN", "program": "our DFT code", "energy_above_hull_meV_per_atom": 10, "magnetic_order": "ferromagnetic"}, "notes_on_the_results": {"notes": ["The remaining notes are on the crystal's structure and ground state.", "The crystal's relaxation moved far from the starting structure.", "DFT often gives a metal weak moments that the real one lacks, so this one's may not be real."]}, "run_times": {"this_property": ["Our DFT code, r²SCAN single point with Bader charges (9 atoms, 180 k-points, spin-polarised): 2.8 min on 16 vCPUs (AMD EPYC)."]}}